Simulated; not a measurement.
{"formula": "Sc5PdZn4", "space_group": "P4/mmm", "property": "electric field gradients and quadrupole couplings", "method": {"name": "r²SCAN", "program": "our DFT code", "known_error": "In our tests on 74 crystals, 83 quadrupole couplings of various elements lay typically 10% from the measured ones, and within 25% four times in five, though small ones can be far off."}, "notes": ["The gradients are for atoms at rest. Vzz is the tensor's principal value of largest size. A coupling is the size of eQVzz/h, for the isotope's tabulated quadrupole moment Q (Stone, IAEA, INDC(NDS)-0833, 2021). A site's number counts its element's sites in the structure's order.", "The gradient at Pd is what is left of large parts that cancel. In our repeats of gradients over 0.3 × 10²¹ V/m² that passed our other checks, our DFT code's and VASP's sizes differed by over a quarter at 3 of 36 sites of Pd and 12 of 55 of Pt."], "caution": "Some of these results are doubtful; see the notes after them.", "values": {"sites": {"Sc1": {"Vzz_1e21_V_per_m2": -0.1, "asymmetry": 0.0, "Vzz_axis": "along c", "isotope": "45Sc", "quadrupole_coupling_size_MHz": 0.557, "highest_NQR_line_MHz": 0.119}, "Sc2": {"Vzz_1e21_V_per_m2": 0.07, "asymmetry": 0.0, "Vzz_axis": "along c", "isotope": "45Sc", "quadrupole_coupling_size_MHz": 0.36, "highest_NQR_line_MHz": 0.077}, "Sc3": {"Vzz_1e21_V_per_m2": -0.08, "asymmetry": 0.0, "Vzz_axis": "along c", "isotope": "45Sc", "quadrupole_coupling_size_MHz": 0.427, "highest_NQR_line_MHz": 0.091}, "Pd": {"Vzz_1e21_V_per_m2": -2.31, "asymmetry": 0.0, "isotope": "105Pd", "quadrupole_coupling_size_MHz": 36.9, "highest_NQR_line_MHz": 11.1}, "Zn1": {"Vzz_1e21_V_per_m2": -0.05, "asymmetry": 0.0, "isotope": "67Zn", "quadrupole_coupling_size_MHz": 0.156, "highest_NQR_line_MHz": 0.047}, "Zn2": {"Vzz_1e21_V_per_m2": 0.53, "asymmetry": 0.0, "isotope": "67Zn", "quadrupole_coupling_size_MHz": 1.56, "highest_NQR_line_MHz": 0.468}}}, "structure": {"cell": {"a": 3.329, "c": 16.559}, "sites": [["Sc", "1a", 0, 0, 0], ["Sc", "2g", 0, 0, 0.2015], ["Sc", "2g", 0, 0, 0.4028], ["Pd", "1d", 0.5, 0.5, 0.5], ["Zn", "2h", 0.5, 0.5, 0.1013], ["Zn", "2h", 0.5, 0.5, 0.3007]], "relaxed_in": "r²SCAN", "starting_structure": "a calculated one from the Alexandria database"}, "ground_state": {"method": "r²SCAN", "program": "our DFT code", "energy_above_hull_meV_per_atom": 0, "magnetic_order": "none"}, "notes_on_the_results": {"notes": ["At Sc1, a coarser mesh of k-points changes the gradient by 6%.", "At Pd, Zn1 and Zn2, a coarser mesh of k-points may change the gradient by up to a quarter, or by 0.04 × 10²¹ V/m² where it is small."]}, "run_times": {"this_property": ["Our DFT code, r²SCAN single point with electric field gradients (10 atoms, 2,166 k-points): 23 s on 16 vCPUs (AMD EPYC).", "Our DFT code, r²SCAN single point with electric field gradients (10 atoms, 1,024 k-points): 36 s on 4 vCPUs (AMD EPYC).", "Together these used 8.5 vCPU-minutes."]}}